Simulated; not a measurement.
{"formula": "PbTe", "space_group": "Fm-3m", "property": "point defect", "of": {"defect": "Bi on Pb's site"}, "method": {"name": "HSE06 supercell at one k-point, with the atoms relaxed from where r²SCAN+rVV10 left them after a search in PBEsol, and corrected for its size, with r²SCAN+rVV10's changes of energy in a larger supercell of 128 atoms", "program": "VASP 6.6.1, with our DFT code for the band gap and the permittivities, and pydefect 0.10.1 for the correction", "known_error": "Twenty donors' levels were 0.13 eV from measured ones on average, but the eight deeper than 0.1 eV were 0.3 off and the worst 1.2; those tests had no larger supercell and no relaxation in the hybrid."}, "notes": ["Charges from +1 to −1 were calculated, in a supercell of 54 atoms whose images lie 13.8 Å apart. There, at one mean-value k-point, away from Γ, VASP relaxed seven defect structures with PBEsol, and then, with r²SCAN+rVV10, the best at each charge that the defect held. A relaxation stops, often at its first step in the second functional, once it is predicted to gain under 4 meV more in the first or 8 meV in the second, and that gain is counted. One that runs out of steps may have up to 50 meV left. The size correction (after Kumagai and Oba) uses a static permittivity of over 200.", "Only the nearest neighbours are listed, so longer bonds may be left out.", "A shallow level's depth isn't the hybrid's own, since the model takes its mass and permittivity from the study in r²SCAN.", "The remaining notes are on the crystal's structure and ground state.", "The ground state's two gaps alone don't show whether spin–orbit coupling has inverted the bands.", "Without spin–orbit coupling, the gap in r²SCAN+rVV10 of a compound of Pb, Bi or Po can be far wider than the real one, as it is in PbTe and Bi₂Te₃.", "With spin–orbit coupling a gap in r²SCAN+rVV10 is usually too narrow, unless the bands are inverted, so it needn't be nearer the real one than the gap without."], "caution": "Some of these results are doubtful; see the notes after them.", "values": {"host_band_gap_eV": 1.15, "stable_charges": [1, 0], "further_charges_may_be_stable": true, "transition_levels": [{"charges": "+1/0", "above_valence_band_eV": 1.15, "below_conduction_band_eV": 0.0, "kind": "shallow donor"}]}, "structure": {"cell": {"a": 6.492}, "sites": [["Pb", "4a", 0, 0, 0], ["Te", "4b", 0.5, 0.5, 0.5]], "relaxed_in": "r²SCAN+rVV10", "starting_structure": "a measured one from the Crystallography Open Database"}, "ground_state": {"method": "r²SCAN+rVV10", "program": "our DFT code", "energy_above_hull_meV_per_atom": 0, "magnetic_order": "none"}, "notes_on_the_results": {"notes": ["VASP then relaxed the perfect cell and two of the defect's structures in HSE06, on the same lattice but without dispersion forces. The perfect cell's atoms hardly moved. The valence-band top is the perfect cell's highest level, moved by r²SCAN's step from its k-point to the true top, and the gap of 1.1 eV is HSE06's by our DFT code. These values leave out spin–orbit coupling, which narrows the ground state's gap by 0.93 eV.", "With r²SCAN+rVV10, VASP also relaxed the states that are stable or nearly so in a larger supercell, of 128 atoms whose images lie 18.4 Å apart, and corrected them likewise. That changed their energies by −0.03 eV at +1. HSE06 wasn't run in that cell, and its energies at those charges are given the same changes.", "As the Fermi level rises through the gap, the defect's charge goes from +1 to 0. (+1/0) is shallow: no deeper state of its electron was found, and a hydrogen-like model with a calculated band mass of 0.19 free-electron masses binds it by under 0.01 eV. No negative state was found to be stable in the gap.", "Counting from the valence-band top, the study from r²SCAN+rVV10's energies, in the same gap, has (+1/0) shallow, under 0.01 eV from the conduction-band bottom by a hydrogen-like model.", "At a charge of +1, it has 6 Te at 3.12 to 3.16 Å, where Pb had 6 Te at 3.25 Å.", "In HSE06 some of the charge is in a band at a charge of 0, so that state is left out.", "The defect's own relaxation in HSE06 gained 0.00 eV at +1.", "Spin–orbit coupling is left out, and could move a level in the 6p shell of Bi by half an eV or more, though hardly one in its 6s shell. At a charge of −1 the extra electrons spread widely from each of the search's usual starting structures that settled in PBEsol, whose conduction band lies too low. So three distorted starting structures were relaxed again at a k-point where that band lies 0.48 eV higher. None gave a settled structure with those electrons localised in the gap. A DX centre isn't ruled out.", "These further numbers aren't settled. A state at a charge of 0 isn't counted, since some of the charge is in a band. If it is counted, then by HSE06's own states, at +1 and 0, (+1/0) lies 0.05 eV inside the conduction band. The energy of so spread an electron depends on the cell. At its one k-point, the perfect crystal's lowest empty level lies 0.28 eV above the conduction-band bottom, and the electron gains up to 0.07 eV by exchange with itself."]}, "run_times": {"this_property": ["Our DFT code, r²SCAN single point, 2 runs (2 atoms): 3 s (8×8×8 k-mesh) and 6 s (5×5×5 k-mesh) on 4 vCPUs (Intel Xeon).", "Our DFT code, r²SCAN single point with band energies, 3 runs (2 atoms): from 3 s (5×5×5 k-mesh, bands at 47 k-points) to 5 s (5×5×5 k-mesh, bands at 13 k-points) on 4 vCPUs, summing to 12 s.", "Our DFT code, HSE06 single point with band energies (2 atoms, 6×6×6 k-mesh, bands at 1 k-point): 8 s on 16 vCPUs (AMD EPYC).", "Our DFT code, r²SCAN DFPT Γ-point phonons, permittivity and Born charges with their ground state (2 atoms, 7×7×7 k-mesh, 11×11×11 k-mesh for the density and further k-points of its own for the field's response): 38 s on 4 vCPUs (AMD EPYC).", "Our DFT code, r²SCAN DFPT Γ-point phonons with their ground state (2 atoms, 11×11×11 k-mesh): 12 s on 4 vCPUs (AMD EPYC).", "pydefect, finite-size charge corrections, 8 runs: 2 s each on 4 vCPUs, summing to 16 s.", "Its runs, timed or not, include those on the perfect crystal, and the semilocal search for the defect's structures."]}}